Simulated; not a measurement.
{"formula": "La4PtGa3", "space_group": "Pmm2", "property": "electric field gradients and quadrupole couplings", "method": {"name": "r²SCAN", "program": "dft", "known_error": "These runs use's own PAW data, which differ from the ground state's."}, "notes": ["The gradients are for atoms at rest. Vzz is the tensor's principal value of largest size. A coupling is the size of eQVzz/h, for the isotope's tabulated quadrupole moment Q (Stone, IAEA, INDC(NDS)-0833, 2021). A site's number counts its element's sites in the structure's order.", "Spin–orbit coupling is left out, which can move the gradients at and beside Pt. In our tests it moved some heavy elements' by next to nothing, and Bi's in Bi₂Se₃ by over half.", "We haven't compared a gradient at Pt with measurement, so the known error doesn't cover it."], "values": {"sites": {"La1": {"Vzz_1e21_V_per_m2": 6.47, "asymmetry": 0.76, "isotope": "139La", "quadrupole_coupling_size_MHz": 32.2, "highest_NQR_line_MHz": 6.47}, "La2": {"Vzz_1e21_V_per_m2": 8.36, "asymmetry": 0.11, "isotope": "139La", "quadrupole_coupling_size_MHz": 41.7, "highest_NQR_line_MHz": 8.92}, "La3": {"Vzz_1e21_V_per_m2": 2.94, "asymmetry": 0.43, "isotope": "139La", "quadrupole_coupling_size_MHz": 14.6, "highest_NQR_line_MHz": 3.08}, "La4": {"Vzz_1e21_V_per_m2": -8.57, "asymmetry": 0.57, "isotope": "139La", "quadrupole_coupling_size_MHz": 42.7, "highest_NQR_line_MHz": 8.83}, "Pt": {"Vzz_1e21_V_per_m2": -28.1, "asymmetry": 0.37, "Vzz_axis": "along a"}, "Ga1": {"Vzz_1e21_V_per_m2": -1.99, "asymmetry": 0.57, "isotope": "69Ga", "quadrupole_coupling_size_MHz": 8.23, "highest_NQR_line_MHz": 4.33}, "Ga2": {"Vzz_1e21_V_per_m2": -3.87, "asymmetry": 0.06, "isotope": "69Ga", "quadrupole_coupling_size_MHz": 16.0, "highest_NQR_line_MHz": 8.01}, "Ga3": {"Vzz_1e21_V_per_m2": 3.24, "asymmetry": 0.49, "isotope": "69Ga", "quadrupole_coupling_size_MHz": 13.4, "highest_NQR_line_MHz": 6.95}}}, "structure": {"cell": {"a": 4.37, "b": 4.532, "c": 10.981}, "sites": [["La", "1a", 0, 0, 0], ["La", "1b", 0, 0.5, 0.4784], ["La", "1c", 0.5, 0, 0.7056], ["La", "1d", 0.5, 0.5, 0.208], ["Pt", "1a", 0, 0, 0.2736], ["Ga", "1b", 0, 0.5, 0.7797], ["Ga", "1c", 0.5, 0, 0.4127], ["Ga", "1d", 0.5, 0.5, 0.9189]], "relaxed_in": "r²SCAN", "starting_structure": "a calculated one from the Alexandria database"}, "ground_state": {"method": "r²SCAN", "program": "dft", "energy_above_hull_meV_per_atom": 39, "magnetic_order": "none"}, "notes_on_the_results": {"notes": ["By Löwdin's projections in the DFT code, Pt's d orbitals hold 8.97 electrons, and dxy + dx²−y² − (dxz + dyz)/2 − dz² is +0.02, with z along the axis of Vzz. These counts move charge from anions to cations, so they compare only between sites with like neighbours, and to about 0.03 electron. A positive imbalance makes Vzz more positive, but uneven p orbitals, which aren't counted, often outweigh it.", "The gradient at Pt is what is left of large parts that cancel.", "At La1, La2, La3, La4, Ga1, Ga2 and Ga3, a coarser mesh of k-points may change the gradient by up to a quarter, or by 0.04 × 10²¹ V/m² where it is small."]}, "run_times": {"this_property": ["r²SCAN single point with electric field gradients (8 atoms, 1,820 k-points): 3.4 min on 4 vCPUs (Intel Xeon).", "r²SCAN single point with electric field gradients on a coarser k-mesh as a check (8 atoms, 880 k-points): 2.5 min on 4 vCPUs (Intel Xeon).", "r²SCAN single point (8 atoms, 384 k-points): 70 s on 4 vCPUs (AMD EPYC).", "Together these used 29 vCPU-minutes."]}}